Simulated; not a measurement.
{"formula": "AuIrS2", "space_group": "C2/c", "property": "effective masses", "method": {"name": "r²SCAN without spin–orbit coupling or phonons, as the bare bands' conductivity masses, averaged over each edge's carriers at 300 K", "program": "The DFT code and BoltzTraP2 26.3.1"}, "notes": ["A carrier's mass is the harmonic mean over directions.", "The distance to the next band is the least at one k-point, among the states within 0.1 eV of the edge.", "Spin–orbit coupling on its heavy atoms can change the masses markedly.", "Coordinates of k are in the reciprocal axes of the conventional cell."], "caution": "Some of these results are doubtful; see the notes after them.", "structure": {"cell": {"a": 14.02, "b": 3.579, "c": 6.227, "beta": 107.12}, "sites": [["Au", "4a", 0, 0, 0], ["Ir", "4c", 0.25, 0.25, 0], ["S", "8f", 0.1629, 0.2378, 0.611]], "relaxed_in": "r²SCAN", "starting_structure": "a calculated one from the Alexandria database"}, "values": {"electron_mass_mₑ": 0.37, "electron_masses_by_direction_mₑ": {"at 6° from the normal to the ab plane": 0.29, "at 6° from a": 0.32, "along b": 0.68}, "electron_density_of_states_mass_mₑ": 0.63, "effective_density_of_conduction_states_at_300_K_per_cm3": 1.2e+19, "conduction_bottom_at": "near k = (0.14, 0, −0.35)", "distance_to_the_next_conduction_band_eV": 0.81, "hole_mass_mₑ": 0.61, "hole_masses_by_direction_mₑ": {"at 4° from c": 0.23, "along b": 2.4, "at 4° from the normal to the bc plane": 4.3}, "hole_density_of_states_mass_mₑ": 1.7, "effective_density_of_valence_states_at_300_K_per_cm3": 5.4e+19, "valence_top_at": "near k = (0, 0.48, 0)", "distance_to_the_next_valence_band_eV": 0.55}, "ground_state": {"method": "r²SCAN", "program": "dft", "energy_above_hull_meV_per_atom": 80, "magnetic_order": "none"}, "notes_on_the_results": {"notes": ["The gap of these bands, 0.76 eV, is well under HSE06's with spin–orbit coupling, 1.45, so a light band's mass is probably too light.", "The remaining notes are on the crystal's structure and ground state.", "The crystal lies 80 meV per atom above another structure of this formula, one from OQMD in space group R-3m.", "At its size, the gap in r²SCAN is typically 20 to 40% too narrow, by our tests, and can be under half the real one."], "on_the_method": {"known_error": "These bands' gap is far from HSE06's, which our tests don't cover, and a light band's mass can then be off by a factor of two or more."}}, "run_times": {"this_property": ["r²SCAN single point with band energies, 2 runs (8 atoms, 160 k-points): 14 s (bands at 1 k-point) and 34 s (bands at 112 k-points) on 4 vCPUs (AMD EPYC).", "r²SCAN single point with band energies, 4 runs (8 atoms, 160 k-points): from 11 s (bands at 290 k-points) to 18 s (bands at 320 k-points) on 16 vCPUs (Intel Xeon), summing to 56 s.", "BoltzTraP2, band interpolation and Boltzmann transport (8 atoms, 3 bands, 615 irreducible k-points): 7 s on 4 vCPUs (AMD EPYC).", "Together these used 19 vCPU-minutes."]}}